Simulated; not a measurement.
{"material": "ZrSe₂ on PtTeS", "family": "stacked monolayers of transition-metal dichalcogenides", "design": {"first": "PtTeS", "second": "ZrSe2"}, "what": "The band offsets of one monolayer on another. The barrier for an electron is the second sheet's conduction edge less the first's, and for a hole the first's valence edge less the second's. Where a sheet's two faces are of different elements, the one named last faces the other sheet. A polar sheet's free structure may be given either way up. No sheet's stability was tested. Structures are Cartesian, in Å.", "method": "Each free sheet is relaxed in r²SCAN+rVV10 within its structure type, after a rough relaxation in PBEsol. Its band edges against the vacuum are HSE06's, with r²SCAN's shift by spin–orbit coupling. A slightly strained common cell, relaxed in r²SCAN+rVV10, adds the dipole that joining makes. It stands for a twisted or incommensurate stack, on which the spacing and binding depend. The sheets' mixing of states and screening of each other are left out, as are excitons, and an alloy is one ordered cell. All is in VASP, without spin polarisation.", "check_against_measurements": {"summary": "Five measured barriers for electrons, all between dichalcogenides of Mo, W or Pt, were missed by 0.07 eV on average, and the difference between two that share a sheet by 0.13 eV, against 0.29 for predicting no change. Three are differences of excitons' energies that neglect their binding, so are probably too small (Baranowski 2017, Catanzaro 2023, Zhao 2024), one is converted from a valence offset (Li 2021, with Goryca 2019's gaps), and the only one from tunnelling spectra was missed by 0.26 eV (Zhang 2025). No polar sheet, no sheet of Zr, Hf or Pd, and no gap or binding energy was checked.", "properties": {"barrier for electrons": {"bar": "missed, with only five measured junctions and four independent changes, where it asks for six of each (their error in a change was 0.13 eV, against 0.29 for predicting none)", "least_change_taken_as_resolved": "0.3 eV"}}, "failed": {"barrier for holes": "an error in a change of 1.12 eV, against a bar of 0.35 and 1.07 for predicting no change, mostly through three doubtful measurements among nine"}}, "caution": "Some of these results are doubtful; see the notes after them.", "first": {"name": "PtTeS", "formula": "PtTeS", "structure_type": "octahedra, like CdI₂", "edges_against_the_facing_vacuum_eV": {"r2SCAN": {"valence": -6.576, "conduction": -5.498}, "HSE06": {"valence": -6.78, "conduction": -5.339}, "HSE06_with_spin_orbit_shift": {"valence": -6.597, "conduction": -5.367}}, "edges_in_this_cell's_zone": ["Γ", "K"], "gap_eV": 1.23, "least_direct_gap_eV": 1.786, "vacuum_rise_from_far_to_facing_side_eV": 1.621, "before_relaxing": {"symbols": ["S", "Pt", "Te"], "cell": [[3.4463, 0.0, 0.0], [-1.72315, 2.984583, 0.0], [0.0, 0.0, 17.243592]], "positions": [[-0.0, 1.989722, 7.0], [0.0, 0.0, 8.359818], [1.72315, 0.994861, 10.243592]]}, "relaxed": {"symbols": ["S", "Pt", "Te"], "cell": [[3.755893, 0.0, 0.0], [-1.877947, 3.252699, 0.0], [0.0, 0.0, 16.6527]], "positions": [[-0.0, 2.168466, 7.0], [-0.0, 0.0, 8.208981], [1.877947, 1.084233, 9.6527]]}}, "second": {"name": "ZrSe2", "formula": "ZrSe2", "structure_type": "octahedra, like CdI₂", "edges_against_the_facing_vacuum_eV": {"r2SCAN": {"valence": -5.984, "conduction": -5.126}, "HSE06": {"valence": -6.212, "conduction": -4.981}, "HSE06_with_spin_orbit_shift": {"valence": -6.053, "conduction": -4.978}}, "edges_in_this_cell's_zone": ["Γ", "M"], "gap_eV": 1.075, "least_direct_gap_eV": 1.757, "vacuum_rise_from_far_to_facing_side_eV": -0.0, "before_relaxing": {"symbols": ["Se", "Zr", "Se"], "cell": [[3.8896, 0.0, 0.0], [-1.9448, 3.368492, 0.0], [0.0, 0.0, 17.069465]], "positions": [[0.0, 2.245662, 7.0], [0.0, 0.0, 8.534733], [1.9448, 1.122831, 10.069465]]}, "relaxed": {"symbols": ["Se", "Zr", "Se"], "cell": [[3.796468, 0.0, 0.0], [-1.898234, 3.287837, 0.0], [0.0, 0.0, 17.132523]], "positions": [[-0.0, 2.191892, 7.0], [-0.0, 0.0, 8.566262], [1.898234, 1.095946, 10.132523]]}}, "alignment": "type II, with electrons in PtTeS and holes in ZrSe₂, 0.79 eV apart", "barriers_from_first_into_second_eV": {"electron": 0.287, "hole": -0.442}, "stack": {"principal_strains": [[0.0054, 0.0054], [-0.0053, -0.0053]], "spacing_A": 3.255, "rigid_binding_meV_per_A2": 14.93, "rise_of_second_sheet_by_the_dipole_eV": -0.103, "before_relaxing": {"symbols": ["S", "Pt", "Te", "S", "Pt", "Te", "S", "Pt", "Te", "S", "Pt", "Te", "S", "Pt", "Te", "S", "Pt", "Te", "S", "Pt", "Te", "Se", "Zr", "Se", "Se", "Zr", "Se", "Se", "Zr", "Se", "Se", "Zr", "Se", "Se", "Zr", "Se", "Se", "Zr", "Se", "Se", "Zr", "Se"], "cell": [[9.990979, 0.0, 0.0], [-4.995488, 8.652441, 0.0], [0.0, 0.0, 23.124223]], "positions": [[4.281848, 0.824042, 9.6527], [6.422772, 1.236063, 8.443719], [4.99549, 2.884148, 7.0], [3.568207, 4.532231, 9.6527], [5.709132, 4.944252, 8.443719], [4.281849, 6.592336, 7.0], [0.713642, 2.060105, 9.6527], [2.854566, 2.472126, 8.443719], [1.427283, 4.12021, 7.0], [2.854567, 8.24042, 9.6527], [0.0, 0.0, 8.443719], [8.563696, 1.648085, 7.0], [1e-06, 5.768294, 9.6527], [2.140925, 6.180315, 8.443719], [0.713642, 7.828399, 7.0], [7.136414, 3.296168, 9.6527], [-0.713641, 3.708189, 8.443719], [-2.140923, 5.356273, 7.0], [-3.568206, 7.004357, 9.6527], [-1.427282, 7.416378, 8.443719], [2.140924, 0.412022, 7.0], [2.450925, 5.526272, 16.124223], [1.737284, 7.586378, 14.557961], [0.310001, 5.938293, 12.9917], [5.30549, 3.054146, 16.124223], [4.591849, 5.114252, 14.557961], [3.164566, 3.466168, 12.9917], [8.160055, 0.58202, 16.124223], [7.446414, 2.642126, 14.557961], [6.019131, 0.994042, 12.9917], [-1.117282, 4.290209, 16.124223], [-1.830923, 6.350315, 14.557961], [6.732773, 4.70223, 12.9917], [1.737283, 1.818083, 16.124223], [1.023642, 3.878189, 14.557961], [-0.403641, 2.230105, 12.9917], [-0.40364, 7.998398, 16.124223], [3.878207, 1.406063, 14.557961], [-2.544564, 8.410419, 12.9917], [6.019132, 6.762335, 16.124223], [0.31, 0.17, 14.557961], [3.878208, 7.174356, 12.9917]]}, "relaxed": {"symbols": ["S", "Pt", "Te", "S", "Pt", "Te", "S", "Pt", "Te", "S", "Pt", "Te", "S", "Pt", "Te", "S", "Pt", "Te", "S", "Pt", "Te", "Se", "Zr", "Se", "Se", "Zr", "Se", "Se", "Zr", "Se", "Se", "Zr", "Se", "Se", "Zr", "Se", "Se", "Zr", "Se", "Se", "Zr", "Se"], "cell": [[9.990979, 0.0, 0.0], [-4.995488, 8.652441, 0.0], [0.0, 0.0, 23.042261]], "positions": [[4.280303, 0.824979, 9.639361], [6.42177, 1.235919, 8.434956], [4.996523, 2.885009, 7.0], [3.57167, 4.539762, 9.6329], [5.710471, 4.944266, 8.436595], [4.283268, 6.592302, 7.00671], [0.724297, 2.059345, 9.633648], [2.855794, 2.472776, 8.435337], [1.427305, 4.120552, 7.005041], [2.849386, 8.247543, 9.63834], [0.000236, -0.000879, 8.439072], [8.563049, 1.645566, 7.004233], [-0.00533, 5.765613, 9.621424], [2.142017, 6.181277, 8.435485], [0.712137, 7.828372, 7.003361], [7.137114, 3.288942, 9.637093], [-0.714647, 3.706318, 8.434855], [-2.139924, 5.356678, 7.004928], [-3.571388, 6.999699, 9.642243], [-1.429028, 7.418114, 8.436699], [2.139605, 0.41354, 7.006102], [2.45371, 5.525811, 16.041168], [1.737487, 7.587184, 14.463166], [0.313631, 5.940015, 12.9073], [5.305183, 3.054151, 16.040829], [4.593172, 5.1149, 14.462239], [3.160657, 3.459417, 12.892619], [8.160321, 0.580544, 16.041905], [7.445501, 2.641369, 14.466224], [6.02275, 0.994491, 12.8843], [-1.118857, 4.289459, 16.041402], [-1.832168, 6.351427, 14.461873], [6.73178, 4.708118, 12.887114], [1.73623, 1.816923, 16.041448], [1.024726, 3.876299, 14.462843], [-0.410416, 2.230528, 12.892048], [-0.403796, 8.000797, 16.041247], [3.878353, 1.406131, 14.462743], [-2.54457, 8.412312, 12.882714], [6.01938, 6.763873, 16.042261], [0.309649, 0.169352, 14.458446], [3.882463, 7.17002, 12.884831]]}}, "notes_on_the_results": {"warnings": ["One barrier is too near zero for this method to settle the type of alignment."]}, "run_times": ["r²SCAN+rVV10 relaxation of a free sheet in VASP, on 8×8 k-points, 2 runs (3 atoms): 303 to 341 s each on 16 vCPUs (Intel Xeon).", "r²SCAN and HSE06 bands of a free sheet in VASP, on 12×12 k-points, 2 runs (3 atoms): 122 to 206 s each on 16 vCPUs (AMD EPYC).", "r²SCAN bands of a free sheet with spin–orbit coupling in VASP, on 24×24 k-points, 2 runs (3 atoms): 168 to 206 s each on 16 vCPUs (AMD EPYC, Intel Xeon).", "r²SCAN+rVV10 search for the stack's spacing in VASP, on 3×3 k-points (42 atoms): 2,575 s on 16 vCPUs (AMD EPYC).", "r²SCAN+rVV10 relaxation of the stack in VASP, on 3×3 k-points (42 atoms): 2,594 s on 16 vCPUs (AMD EPYC).", "r²SCAN+rVV10 energy and dipole of the stack in VASP, on 3×3 k-points (42 atoms): 1,528 s on 16 vCPUs (Intel Xeon).", "r²SCAN+rVV10 energy and dipole of the stack's lower sheet in VASP, on 3×3 k-points (21 atoms): 413 s on 16 vCPUs (AMD EPYC).", "r²SCAN+rVV10 energy and dipole of the stack's upper sheet in VASP, on 3×3 k-points (21 atoms): 480 s on 16 vCPUs (AMD EPYC)."]}